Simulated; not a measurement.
{"material": "Si₀.₈₇₅Sn₀.₁₂₅/Si₀.₃₄₃₇₅Ge₀.₆₅₆₂₅ on Si₀.₃₄₃₇₅Ge₀.₆₅₆₂₅(001)", "family": "junctions of silicon, germanium and tin", "design": {"substrate": "Si0.34375Ge0.65625", "face": "001", "first": "Si0.875Sn0.125", "second": "Si0.34375Ge0.65625"}, "junction": "Si₀.₈₇₅Sn₀.₁₂₅/Si₀.₃₄₃₇₅Ge₀.₆₅₆₂₅ on Si₀.₃₄₃₇₅Ge₀.₆₅₆₂₅(001)", "substrate": "Si0.34375Ge0.65625", "face": "001", "method": "VASP. Each layer is strained to the substrate's lattice and relaxed in r²SCAN+rVV10. Its band edges are HSE06's, plus the shift that spin–orbit coupling gives the valence edge in r²SCAN. A superlattice of the two, relaxed in r²SCAN, lines them up. An alloy's conduction edge is the centre of its lowest unfolded valley. Its valence edge comes from the centre of its cell's three top levels, split again by the standard three-band formula, with its parents' calculated splitting under this strain and the cell's own strength of spin–orbit coupling.", "check_against_measurements": {"summary": "Against 19 measured junctions on (001), the barrier for holes missed by 0.10 eV on average, which passed narrowly. Most were measured by only one laboratory each, 17 have pure silicon as one side, and only three differ in tin, by up to 10%. The four barriers for electrons all join silicon to alloys with at most 35% germanium, so those in germanium-rich or tin alloys are unchecked, as are junctions of germanium with its tin alloys, the (110) face and the gaps.", "properties": {"barrier for holes": {"bar": "met", "least_change_taken_as_resolved": "0.2 eV"}, "barrier for electrons": {"bar": "missed, with only four measured junctions against the six needed, though those were 0.05 eV off on average", "least_change_taken_as_resolved": "0.2 eV"}}}, "limits": "The atoms are at rest and the interfaces abrupt. Each layer is taken as coherent and uniform, whether or not it could be grown so. This method's gaps are mostly too small, by up to about 0.3 eV in cubic III–V compounds, 0.5 in cubic II–VI ones and 0.9 in ZnO, so it can close a narrow gap that is really open. Against the centre of the top levels in cells of 256 atoms, in r²SCAN without spin–orbit coupling, an alloy's valence edge was mostly within 0.04 eV, but up to 0.12 too low in alloys of very unlike anions, whose highest, partly localised level lay up to 0.18 above it. The small cell also mixes the valleys, so the conduction edge can lie 0.3 eV above the cell's lowest level, and is then uncertain by about 0.1.", "definition": "A barrier is the step in energy that a carrier meets in passing from the first layer into the second, as the mean of the superlattice's two interfaces. For electrons it is the second layer's conduction edge less the first's, and for holes the first layer's valence edge less the second's.", "barriers_eV": {"HSE06": {"electrons": 0.312, "holes": -0.182}, "HSE06 with spin–orbit coupling": {"electrons": 0.312, "holes": -0.191}}, "alignment_as_calculated": "of type II, with electrons in the first layer and holes in the second, whose edges lie 0.62 eV apart, though its smaller barrier is near enough to zero for the method's error to change the type", "first_layer": {"material": "Si0.875Sn0.125", "cell": "one special quasirandom structure of 32 atoms", "unstrained_a_by_Vegards_law_A": 5.569, "mean_strain_in_plane_percent": 0.11, "strain_along_growth_axis_percent": -0.2, "mean_tensile_stress_in_plane_GPa": 0.3, "mean_bond_lengths_A": {"Si–Si": 2.374, "Si–Sn": 2.536, "Sn–Sn": 2.693}, "band_gap_eV": {"HSE06": 0.878, "HSE06 with spin–orbit coupling": 0.816}, "HSE06_valleys_above_conduction_edge_eV": {"Δ": [0.1, 0.09, 0.0], "X": [0.14, 0.18, 0.04], "L": [0.83, 0.81, 0.83, 0.82], "Γ": [1.8]}, "splitting_of_top_two_valence_bands_from_its_parents_under_this_strain_eV": 0.009, "small_cells_own_highest_level_above_the_valence_edge_eV": 0.06, "structure_before_relaxing": {"cell_A": [[7.884, 0.0, 0.0], [0.0, 7.884, 0.0], [0.0, 0.0, 11.127]], "symbols": ["Si", "Si", "Si", "Si", "Si", "Si", "Si", "Si", "Si", "Si", "Si", "Si", "Si", "Si", "Si", "Si", "Si", "Si", "Si", "Sn", "Si", "Sn", "Si", "Sn", "Si", "Si", "Si", "Si", "Si", "Si", "Sn", "Si"], "positions_A": [[0.0, 0.0, 0.695], [1.971, 0.0, 2.086], [1.971, 1.971, 3.477], [0.0, 1.971, 4.868], [0.0, 0.0, 6.259], [1.971, 0.0, 7.65], [1.971, 1.971, 9.04], [0.0, 1.971, 10.431], [0.0, 3.942, 0.695], [1.971, 3.942, 2.086], [1.971, 5.913, 3.477], [0.0, 5.913, 4.868], [0.0, 3.942, 6.259], [1.971, 3.942, 7.65], [1.971, 5.913, 9.04], [0.0, 5.913, 10.431], [3.942, 0.0, 0.695], [5.913, 0.0, 2.086], [5.913, 1.971, 3.477], [3.942, 1.971, 4.868], [3.942, 0.0, 6.259], [5.913, 0.0, 7.65], [5.913, 1.971, 9.04], [3.942, 1.971, 10.431], [3.942, 3.942, 0.695], [5.913, 3.942, 2.086], [5.913, 5.913, 3.477], [3.942, 5.913, 4.868], [3.942, 3.942, 6.259], [5.913, 3.942, 7.65], [5.913, 5.913, 9.04], [3.942, 5.913, 10.431]]}, "structure_after_relaxing": {"cell_A": [[7.884, 0.0, 0.0], [0.0, 7.884, 0.0], [0.0, 0.0, 11.116]], "symbols": ["Si", "Si", "Si", "Si", "Si", "Si", "Si", "Si", "Si", "Si", "Si", "Si", "Si", "Si", "Si", "Si", "Si", "Si", "Si", "Sn", "Si", "Sn", "Si", "Sn", "Si", "Si", "Si", "Si", "Si", "Si", "Sn", "Si"], "positions_A": [[0.022, 0.003, 0.695], [1.935, -0.017, 2.112], [1.856, 1.985, 3.353], [0.04, 1.986, 4.803], [0.132, -0.009, 6.095], [1.919, -0.041, 7.637], [1.861, 1.97, 8.927], [0.03, 1.998, 10.432], [0.042, 3.952, 0.718], [1.936, 3.955, 2.111], [1.95, 5.888, 3.473], [0.022, 5.894, 4.828], [0.027, 3.949, 6.194], [1.936, 3.975, 7.644], [1.941, 5.909, 9.067], [0.132, 5.906, 10.547], [3.922, -0.085, 0.823], [5.952, -0.038, 2.086], [6.029, 1.968, 3.378], [3.91, 1.982, 4.813], [3.795, -0.115, 6.229], [5.946, 0.067, 7.541], [6.04, 2.098, 9.018], [3.928, 1.991, 10.435], [3.907, 4.033, 0.847], [5.953, 3.977, 2.088], [5.935, 5.911, 3.501], [3.919, 5.883, 4.843], [3.927, 4.032, 6.327], [5.957, 3.891, 7.544], [5.916, 5.812, 9.177], [3.794, 5.902, 10.563]]}}, "second_layer": {"material": "Si0.34375Ge0.65625", "cell": "one special quasirandom structure of 32 atoms", "unstrained_a_by_Vegards_law_A": 5.575, "mean_strain_in_plane_percent": 0.0, "strain_along_growth_axis_percent": -0.18, "mean_tensile_stress_in_plane_GPa": 0.2, "mean_bond_lengths_A": {"Ge–Ge": 2.438, "Si–Ge": 2.402, "Si–Si": 2.363}, "band_gap_eV": {"HSE06": 1.008, "HSE06 with spin–orbit coupling": 0.937}, "HSE06_valleys_above_conduction_edge_eV": {"Δ": [0.05, 0.05, 0.0], "X": [0.17, 0.16, 0.11], "L": [0.25, 0.24, 0.22, 0.24], "Γ": [0.99]}, "splitting_of_top_two_valence_bands_from_its_parents_under_this_strain_eV": 0.0, "small_cells_own_highest_level_above_the_valence_edge_eV": 0.003, "structure_before_relaxing": {"cell_A": [[7.884, 0.0, 0.0], [0.0, 7.884, 0.0], [0.0, 0.0, 11.15]], "symbols": ["Ge", "Ge", "Ge", "Si", "Si", "Ge", "Ge", "Ge", "Ge", "Ge", "Si", "Ge", "Si", "Si", "Si", "Ge", "Ge", "Ge", "Ge", "Ge", "Si", "Si", "Ge", "Ge", "Ge", "Si", "Si", "Ge", "Ge", "Ge", "Si", "Ge"], "positions_A": [[0.0, 0.0, 0.697], [1.971, 0.0, 2.091], [1.971, 1.971, 3.484], [0.0, 1.971, 4.878], [0.0, 0.0, 6.272], [1.971, 0.0, 7.666], [1.971, 1.971, 9.059], [0.0, 1.971, 10.453], [0.0, 3.942, 0.697], [1.971, 3.942, 2.091], [1.971, 5.913, 3.484], [0.0, 5.913, 4.878], [0.0, 3.942, 6.272], [1.971, 3.942, 7.666], [1.971, 5.913, 9.059], [0.0, 5.913, 10.453], [3.942, 0.0, 0.697], [5.913, 0.0, 2.091], [5.913, 1.971, 3.484], [3.942, 1.971, 4.878], [3.942, 0.0, 6.272], [5.913, 0.0, 7.666], [5.913, 1.971, 9.059], [3.942, 1.971, 10.453], [3.942, 3.942, 0.697], [5.913, 3.942, 2.091], [5.913, 5.913, 3.484], [3.942, 5.913, 4.878], [3.942, 3.942, 6.272], [5.913, 3.942, 7.666], [5.913, 5.913, 9.059], [3.942, 5.913, 10.453]]}, "structure_after_relaxing": {"cell_A": [[7.884, 0.0, 0.0], [0.0, 7.884, 0.0], [0.0, 0.0, 11.13]], "symbols": ["Ge", "Ge", "Ge", "Si", "Si", "Ge", "Ge", "Ge", "Ge", "Ge", "Si", "Ge", "Si", "Si", "Si", "Ge", "Ge", "Ge", "Ge", "Ge", "Si", "Si", "Ge", "Ge", "Ge", "Si", "Si", "Ge", "Ge", "Ge", "Si", "Ge"], "positions_A": [[0.004, -0.017, 0.689], [1.963, -0.028, 2.116], [1.942, 1.963, 3.525], [-0.004, 1.973, 4.929], [-0.027, 0.009, 6.254], [1.967, -0.026, 7.618], [1.967, 1.998, 9.01], [-0.005, 1.973, 10.436], [-0.031, 3.961, 0.712], [1.968, 3.969, 2.121], [1.967, 5.919, 3.503], [-0.004, 5.909, 4.875], [0.024, 3.932, 6.26], [1.941, 3.969, 7.639], [1.962, 5.889, 9.003], [-0.004, 5.913, 10.376], [3.938, -0.014, 0.694], [5.921, -0.027, 2.114], [5.944, 1.999, 3.502], [3.948, 1.948, 4.91], [3.97, -0.016, 6.274], [5.918, -0.027, 7.617], [5.916, 1.941, 9.004], [3.946, 1.977, 10.43], [3.973, 3.956, 0.718], [5.917, 3.97, 2.12], [5.918, 5.889, 3.481], [3.947, 5.936, 4.852], [3.916, 3.958, 6.282], [5.943, 3.968, 7.64], [5.921, 5.94, 8.997], [3.945, 5.908, 10.37]]}}, "superlattice_before_relaxing": {"cell_A": [[7.884, 0.0, 0.0], [0.0, 7.884, 0.0], [0.0, 0.0, 33.368]], "symbols": ["Si", "Si", "Si", "Si", "Si", "Si", "Si", "Si", "Si", "Si", "Si", "Si", "Si", "Si", "Si", "Si", "Si", "Si", "Si", "Sn", "Si", "Sn", "Si", "Sn", "Si", "Si", "Si", "Si", "Si", "Si", "Sn", "Si", "Si", "Si", "Si", "Si", "Si", "Si", "Si", "Si", "Si", "Si", "Si", "Sn", "Si", "Si", "Si", "Si", "Ge", "Ge", "Ge", "Si", "Si", "Ge", "Ge", "Ge", "Ge", "Ge", "Si", "Ge", "Si", "Si", "Si", "Ge", "Ge", "Ge", "Ge", "Ge", "Si", "Si", "Ge", "Ge", "Ge", "Si", "Si", "Ge", "Ge", "Ge", "Si", "Ge", "Ge", "Ge", "Ge", "Si", "Ge", "Ge", "Si", "Ge", "Ge", "Ge", "Ge", "Ge", "Ge", "Si", "Si", "Ge"], "positions_A": [[0.022, 0.003, 0.695], [1.935, 7.867, 2.112], [1.856, 1.985, 3.353], [0.04, 1.986, 4.803], [0.132, 7.875, 6.095], [1.919, 7.844, 7.637], [1.861, 1.97, 8.927], [0.03, 1.998, 10.432], [0.042, 3.952, 0.718], [1.936, 3.955, 2.111], [1.95, 5.888, 3.473], [0.022, 5.894, 4.828], [0.027, 3.949, 6.194], [1.936, 3.975, 7.644], [1.941, 5.909, 9.067], [0.132, 5.906, 10.547], [3.922, 7.799, 0.823], [5.952, 7.846, 2.086], [6.029, 1.968, 3.378], [3.91, 1.982, 4.813], [3.795, 7.769, 6.229], [5.946, 0.067, 7.541], [6.04, 2.098, 9.018], [3.928, 1.991, 10.435], [3.907, 4.033, 0.847], [5.953, 3.977, 2.088], [5.935, 5.911, 3.501], [3.919, 5.883, 4.843], [3.927, 4.032, 6.327], [5.957, 3.891, 7.544], [5.916, 5.812, 9.177], [3.794, 5.902, 10.563], [0.022, 0.003, 11.811], [1.935, 7.867, 13.228], [1.856, 1.985, 14.469], [0.04, 1.986, 15.919], [0.042, 3.952, 11.834], [1.936, 3.955, 13.227], [1.95, 5.888, 14.589], [0.022, 5.894, 15.944], [3.922, 7.799, 11.938], [5.952, 7.846, 13.201], [6.029, 1.968, 14.494], [3.91, 1.982, 15.929], [3.907, 4.033, 11.962], [5.953, 3.977, 13.204], [5.935, 5.911, 14.617], [3.919, 5.883, 15.959], [0.004, 7.867, 17.363], [1.963, 7.856, 18.789], [1.942, 1.963, 20.199], [7.88, 1.973, 21.603], [7.857, 0.009, 22.928], [1.967, 7.858, 24.292], [1.967, 1.998, 25.684], [7.879, 1.973, 27.11], [7.854, 3.961, 17.386], [1.968, 3.969, 18.795], [1.967, 5.919, 20.176], [7.881, 5.909, 21.548], [0.024, 3.932, 22.934], [1.941, 3.969, 24.313], [1.962, 5.889, 25.677], [7.88, 5.913, 27.049], [3.938, 7.871, 17.368], [5.921, 7.857, 18.788], [5.944, 1.999, 20.176], [3.948, 1.948, 21.583], [3.97, 7.868, 22.948], [5.918, 7.857, 24.291], [5.916, 1.941, 25.678], [3.946, 1.977, 27.104], [3.973, 3.956, 17.392], [5.917, 3.97, 18.794], [5.918, 5.889, 20.155], [3.947, 5.936, 21.526], [3.916, 3.958, 22.955], [5.943, 3.968, 24.313], [5.921, 5.94, 25.671], [3.945, 5.908, 27.044], [0.004, 7.867, 28.492], [1.963, 7.856, 29.919], [1.942, 1.963, 31.328], [7.88, 1.973, 32.732], [7.854, 3.961, 28.516], [1.968, 3.969, 29.924], [1.967, 5.919, 31.306], [7.881, 5.909, 32.678], [3.938, 7.871, 28.497], [5.921, 7.857, 29.917], [5.944, 1.999, 31.305], [3.948, 1.948, 32.713], [3.973, 3.956, 28.522], [5.917, 3.97, 29.923], [5.918, 5.889, 31.284], [3.947, 5.936, 32.655]]}, "superlattice_after_relaxing": {"cell_A": [[7.884, 0.0, 0.0], [0.0, 7.884, 0.0], [0.0, 0.0, 33.368]], "symbols": ["Si", "Si", "Si", "Si", "Si", "Si", "Si", "Si", "Si", "Si", "Si", "Si", "Si", "Si", "Si", "Si", "Si", "Si", "Si", "Sn", "Si", "Sn", "Si", "Sn", "Si", "Si", "Si", "Si", "Si", "Si", "Sn", "Si", "Si", "Si", "Si", "Si", "Si", "Si", "Si", "Si", "Si", "Si", "Si", "Sn", "Si", "Si", "Si", "Si", "Ge", "Ge", "Ge", "Si", "Si", "Ge", "Ge", "Ge", "Ge", "Ge", "Si", "Ge", "Si", "Si", "Si", "Ge", "Ge", "Ge", "Ge", "Ge", "Si", "Si", "Ge", "Ge", "Ge", "Si", "Si", "Ge", "Ge", "Ge", "Si", "Ge", "Ge", "Ge", "Ge", "Si", "Ge", "Ge", "Si", "Ge", "Ge", "Ge", "Ge", "Ge", "Ge", "Si", "Si", "Ge"], "positions_A": [[-0.011, -0.025, 0.717], [1.951, 7.846, 2.062], [1.854, 1.99, 3.284], [0.063, 1.986, 4.782], [0.145, 7.867, 6.064], [1.92, 7.841, 7.62], [1.859, 1.97, 8.903], [0.038, 2.004, 10.414], [-0.018, 3.954, 0.707], [1.95, 3.966, 2.019], [1.976, 5.875, 3.429], [0.031, 5.887, 4.783], [0.036, 3.952, 6.17], [1.937, 3.978, 7.628], [1.942, 5.91, 9.049], [0.142, 5.907, 10.536], [3.959, 7.87, 0.78], [5.94, 7.858, 2.106], [6.036, 1.963, 3.402], [3.889, 1.984, 4.788], [3.79, 7.772, 6.21], [5.952, 0.067, 7.516], [6.043, 2.1, 9.001], [3.923, 1.997, 10.416], [3.964, 3.944, 0.773], [5.94, 3.954, 2.106], [5.914, 5.906, 3.491], [3.916, 5.877, 4.837], [3.924, 4.027, 6.314], [5.962, 3.892, 7.524], [5.917, 5.812, 9.168], [3.784, 5.902, 10.552], [0.029, 0.011, 11.791], [1.929, 7.886, 13.228], [1.856, 1.971, 14.534], [-0.031, 1.98, 15.912], [0.058, 3.952, 11.828], [1.931, 3.952, 13.27], [1.943, 5.923, 14.606], [-0.013, 5.915, 15.935], [3.911, 7.805, 11.921], [5.951, 7.852, 13.158], [6.022, 1.978, 14.432], [3.968, 1.978, 15.938], [3.887, 4.034, 11.958], [5.951, 3.985, 13.159], [5.941, 5.917, 14.565], [3.953, 5.917, 15.916], [-0.02, 7.888, 17.294], [1.934, 7.847, 18.766], [1.941, 1.962, 20.18], [7.881, 1.975, 21.599], [7.857, 0.019, 22.946], [1.97, 7.86, 24.306], [1.969, 1.998, 25.705], [7.882, 1.967, 27.139], [7.848, 3.95, 17.324], [1.942, 3.984, 18.787], [1.932, 5.925, 20.182], [7.885, 5.909, 21.594], [0.026, 3.922, 22.954], [1.943, 3.965, 24.329], [1.962, 5.887, 25.693], [7.882, 5.913, 27.076], [3.956, 7.766, 17.414], [5.947, 7.843, 18.803], [5.943, 2.005, 20.166], [3.945, 1.948, 21.579], [3.97, 7.866, 22.949], [5.915, 7.859, 24.304], [5.914, 1.937, 25.7], [3.944, 1.975, 27.127], [3.975, 4.07, 17.432], [5.939, 3.99, 18.791], [5.953, 5.886, 20.179], [3.943, 5.938, 21.51], [3.913, 3.961, 22.957], [5.941, 3.965, 24.328], [5.921, 5.942, 25.689], [3.944, 5.905, 27.065], [0.011, 7.863, 28.536], [1.976, 7.853, 29.975], [1.947, 1.97, 31.385], [7.872, 1.966, 32.778], [7.853, 3.959, 28.549], [1.973, 3.966, 29.958], [1.984, 5.905, 31.356], [7.867, 5.907, 32.676], [3.931, 7.87, 28.52], [5.909, 7.855, 29.942], [5.941, 1.988, 31.343], [3.959, 1.966, 32.782], [3.974, 3.951, 28.547], [5.913, 3.964, 29.958], [5.901, 5.89, 31.308], [3.961, 5.905, 32.738]]}, "run_times": ["r²SCAN+rVV10 relaxation of a strained layer in VASP, 2 runs (32 atoms): 997 to 2,373 s each on 16 vCPUs (AMD EPYC).", "r²SCAN and HSE06 levels of a strained layer in VASP, 2 runs (32 atoms): 837 to 1,722 s each on 16 vCPUs (AMD EPYC).", "r²SCAN levels of a strained layer, without and with spin–orbit coupling, in VASP, 2 runs (32 atoms): 417 to 499 s each on 16 vCPUs (AMD EPYC, Intel Xeon).", "r²SCAN relaxation of the superlattice in VASP (96 atoms): 973 s on 60 vCPUs (AMD EPYC)."]}